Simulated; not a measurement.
{"formula": "YMn2S4", "space_group": "P-1", "property": "orbital make-up of the electronic states", "method": {"name": "r²SCAN, with Löwdin's projections of the states", "program": "our DFT code", "known_error": "In our tests on 61 crystals, our DFT code and VASP agreed within 0.05 eV on a centre and 1 point on a share nine times in ten, but another choice of orbitals often changes a share by 10 to 60% of itself, and typically moves a centre by 0.1 eV, or by 0.3 for an early metal's d and 0.7 for a metal's p."}, "notes": ["Our DFT code projects the states on free atoms' orbitals, made orthogonal by Löwdin's method, and our own script averages over energy, so counts and shares are approximate.", "A shell's centre is the mean energy of the middle 80% of its filled states, over all its element's atoms, and its marks are the means around their 10% and 90% points. Its count includes its share of the bonds, so a formally empty shell has one too.", "Energies are from the valence-band top, and states are counted down to −12 eV, or −17 for Y 4d and S 3p. A shell may have gaps between its marks, so its centre is a mean and needn't be a level. Weight in a distant band can pull a mark far out, and the centre too.", "The shares of the highest filled and the lowest empty state are means over any states that are degenerate with them. Those within 0.3 eV can differ, since a flatter band nearby can outweigh that state.", "The rest of the states lies in shells that aren't named, such as most elements' outer s, or in no orbital, as between the atoms. Most metals' empty p shells aren't projected on, so their neighbours' counts and shares take in part of that weight.", "The d shell of Y is wide enough to take in part of the neighbours' states, so its weight in the filled states can be too high.", "The remaining notes are on the crystal's structure and ground state.", "r²SCAN can choose the wrong magnetic order, or give one to a crystal that really has none."], "caution": "The crystal's structure or ground state is in some doubt; see the notes after the results.", "structure": {"cell": {"a": 7.371, "b": 7.604, "c": 12.951, "alpha": 87.54, "beta": 73.65, "gamma": 61.4}, "sites": [["Y", "1a", 0, 0, 0], ["Y", "1g", 0, 0.5, 0.5], ["Y", "2i", 0.4996, 0.249, 0.2499], ["Mn", "2i", 0.0005, 0.2506, 0.2493], ["Mn", "2i", 0.0001, 0.7491, 0.2513], ["Mn", "2i", 0.3711, 0.8142, 0.436], ["Mn", "2i", 0.3727, 0.3135, 0.9354], ["S", "2i", 0.216, 0.1421, 0.3727], ["S", "2i", 0.2183, 0.6424, 0.8724], ["S", "2i", 0.2223, 0.8743, 0.6316], ["S", "2i", 0.2231, 0.3722, 0.1308], ["S", "2i", 0.2374, 0.3657, 0.6386], ["S", "2i", 0.2367, 0.8671, 0.1392], ["S", "2i", 0.2435, 0.1279, 0.8585], ["S", "2i", 0.245, 0.626, 0.3578]], "relaxed_in": "r²SCAN", "starting_structure": "a calculated one from the Materials Project"}, "values": {"filled_shells": {"Y 4d": {"electrons_per_atom": 1.8, "centre_eV": null, "lower_mark_eV": null, "upper_mark_eV": -1.1}, "Mn 3d": {"electrons_per_atom": 5.3, "centre_eV": -2.76, "lower_mark_eV": -4.1, "upper_mark_eV": -0.9}, "S 3p": {"electrons_per_atom": 4.9, "centre_eV": -2.44, "lower_mark_eV": -4.3, "upper_mark_eV": -0.6}}, "shares_within_0.3_eV_of_the_valence_band_top_percent": {"S 3p": 67, "Mn 3d": 27, "Y 4d": 2, "the rest": 4}, "shares_within_0.3_eV_of_the_conduction_band_bottom_percent": {"S 3p": 53, "Mn 3d": 37, "Y 4d": 2, "the rest": 8}, "shares_of_the_highest_filled_state_percent": {"S 3p": 64, "Mn 3d": 30, "Y 4d": 1, "the rest": 4}, "shares_of_the_lowest_empty_state_percent": {"S 3p": 53, "Mn 3d": 37, "Y 4d": 1, "the rest": 9}}, "ground_state": {"method": "r²SCAN", "program": "our DFT code", "energy_above_hull_meV_per_atom": 76, "magnetic_order": "antiferromagnetic"}, "notes_on_the_results": {"notes": ["Part of Y 4d lies far down, among the s bands, which pull its lower mark down to −12.2 eV, and can pull its centre too, which comes out at −3.85 eV, so neither is given as a value.", "The remaining notes are on the crystal's structure and ground state.", "The crystal's structure is within 0.1 Å of space group C2/c.", "The crystal's relaxation began in space group Imma with 14 atoms in the primitive cell, and didn't keep that symmetry.", "Another structure of this formula, one from the Materials Project in space group Imma, lies 9 meV per atom below the crystal.", "Against the structure on which the magnetic orders were first compared, the lowest one's relaxation strains the crystal by up to 3.8% and shifts atoms by up to 0.13 Å.", "Without a U, the gap in r²SCAN of a compound with moments on an open d shell can be several times too narrow."]}, "run_times": {"this_property": ["Our DFT code, r²SCAN single point with density of states (56 atoms, 36 k-points, 200-point k-mesh for the density of states, spin-polarised): 13 min on 16 vCPUs (AMD EPYC)."]}}